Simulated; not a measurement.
{"formula": "InAs", "crystal": "InAs", "space_group": "F-43m", "property": "how much a point defect lowers the lattice thermal conductivity", "of": {"defect": "Cl on As's site", "site": "4c (0.25, 0.25, 0.25)", "charge": 2, "unpaired_electrons": 0, "guest's_distance_from_that_site_in_r²SCAN_Å": 0.0, "masses_amu": {"Cl": 35.4, "As": 74.9}, "1e20_per_cm3_as_percent_of_the_atoms": 0.29}, "series": ["Defects on As's site in InAs, at a charge of +2, as scatterers of heat", "Cl on As's site in InAs, at each charge, as a scatterer of heat", "Cl on As's site in different crystals, at a charge of +2, as a scatterer of heat"], "method": {"programs": "VASP 6.6.1 for the forces, phono3py 4.13 for three-phonon scattering and the Boltzmann equation, FourPhonon 1.3 for four-phonon scattering, and our own scripts for the sum over the three lowest branches, isotope scattering (by Tamura's formula), relaxations, force constants and T-matrix", "steps": ["The defect's spin and starting structure were taken from a separate search of ours in VASP, among several structures. By that search's energies in r²SCAN+rVV10, set against HSE06's band edges, this is its stable charge for Fermi levels from 0 to 0.42 eV above the valence-band top, in a gap of 0.43 eV.", "It was relaxed in r²SCAN in supercells of 64 and 216 sites, and from r²SCAN's structure in HSE06 and in PBEsol in 64, each at that method's own lattice constants, in a uniform background charge. Since one k-point can distort a defect in the small supercell, r²SCAN relaxed it there with 4 symmetric ones, and the force that one alone then leaves was taken out of the other two methods' relaxations. Its distances and stretching constants are given for the large supercell in r²SCAN, and for the small one in the other two.", "In each of those, force constants were calculated for the guest and its first neighbours, and for any far-moved or spin-bearing atoms and their neighbours, by moves of ±0.02 Å, with symmetry used for equivalent atoms. In r²SCAN's small supercell that was done for the nearest 17 atoms, out to about the second neighbours, and every method takes the outer ones' part from there. HSE06 and PBEsol take the change from the small supercell to the large one from r²SCAN. Further out, to about 12 Å, the change in the force constants comes from the defect's strain and the pure crystal's third-order constants.", "Each phonon's rate of scattering is the T-matrix's, which holds to all orders for one defect in an endless crystal (after Mingo and others, 2010). It's averaged over the defect's orientations, multiplied by the concentration, and added to the phonon's other rates. A rate that is given for a frequency is a weighted mean over the phonons within about 12% of it, each scaled to it as the fourth power (or within about 20% and as the square, for the pure crystal's). So near a sharp resonance it can be far from the rate at that very frequency. Mass and bonds interfere, so their separate parts don't add up to the whole. A resonance here is a frequency at which one scattering channel's phase shift rises through an odd multiple of π/2, where that channel scatters as strongly as it can. It may be sharp or very broad, and is counted only if the shift goes on by at least 0.1π before it falls back. The shifts are found with the crystal's spectrum smoothed over about 0.2% of its highest frequency, so a resonance that needs a sharper feature of that spectrum, such as a flat band's edge, isn't counted. In 200 tests on coarser grids of frequencies and wavevectors, 96% gave the same result within 3%. In the others the lowest resonance moved by up to 60%, or was found on only one grid.", "The pure crystal was relaxed in each method, at 0 K and with no thermal expansion. HSE06's was relaxed in r²SCAN with the hybrid's change in the forces and stress added, as found in a supercell of 64 atoms.", "Its harmonic force constants come from moving each atom by ±0.02 Å, in r²SCAN in a supercell of 216 atoms. HSE06's and PBEsol's are those, plus the method's own difference from r²SCAN in 64 atoms. Each supercell has one k-point, away from Γ, and a cutoff of 420 eV. The host's In has its d shell in the PAW core. The dipoles' long-range part has VASP's Born charges in PBEsol, and the electronic permittivity in HSE06 from our DFT code. It's multiplied by 1.01 in HSE06 and 0.86 in PBEsol, as fitted to their distant force constants.", "Its third- and fourth-order constants were fitted to the forces in small, randomly shaken supercells, in r²SCAN and in PBEsol. HSE06 has no fit of its own. It takes r²SCAN's, with the third order multiplied by 1.03, the ratio of the two methods' cubic forces in one shaken supercell.", "The conductivity is the lattice's alone, with three-phonon, four-phonon and natural isotope scattering, and is a mean over directions unless one is named. Relaxation times were summed over a mesh of 29,791 wavevectors, except in the three lowest branches, which our own script summed over 6,000 distinct ones that crowd towards Γ. There the three- and four-phonon rates are interpolated, with the three-phonon ones near Γ calculated on meshes two and four times as fine. For longer waves than were calculated, both are taken to fall as the square of the frequency. What the full solution of the Boltzmann equation adds to the relaxation times' result was taken from a mesh of 9,261 wavevectors, and the tunnelling between branches was added."], "known_error": "This method missed our pass mark against measurements at 300 K. For 11 impurities that give few free carriers, r²SCAN's added thermal resistivity is typically off by a factor of 1.6, either way, where the mark was 1.5. The worst three are off by 2.5 to 3, and the conductivity itself typically by 22%. Of 21 pairs of their samples that differ clearly, 15 are in the right order. A twelfth impurity gave no result. It's much worse for dopants that give free carriers. For five in Si, 3C-SiC and GaN, the measured added resistivity is typically four times r²SCAN's, and can be far more, probably because the carriers' own scattering is left out. So these values aren't those of a crystal with that many free carriers. The change in the force constants is cut off beyond the nearest atoms, in every method alike. Against r²SCAN's own forces for a frozen sound wave, on ten dopants, that put the bonds' part of the scattering off by about 10% in the middle of the acoustic band, and by a typical factor of 1.5 (2.7 at worst) at the lowest frequencies tested, either way. Against published calculations of 12 defects, r²SCAN's added resistivity is within 40% for nine. For three shallow dopants it's about two to four times smaller than theirs, which we haven't explained."}, "results": {"r²SCAN": {"mean_conductivity_at_300_K_without_free_carriers_W_per_m_K": {"pure": 25.3, "1e17 per cm³": 25.2, "1e18 per cm³": 24.6, "1e19 per cm³": 20.7, "1e20 per cm³": 12.0, "1e21 per cm³": 5.41}, "defects_per_cm3_that_lower_it_by": {"a tenth": 4.3e+18, "half": 8.4e+19}, "with_1e20_defects_per_cm3": {"fall_at_300_K_percent": 53, "added_thermal_resistivity_at_300_K_m_K_per_kW": 44, "conductivity_at_300_K_with_part_of_the_scattering_W_per_m_K": {"the change of mass alone": 23.9, "the change of the bonds alone": 11.8}, "other_conductivities_W_per_m_K": {"at 200 K": {"pure": 42.9, "with_defects": 16.6}, "at 400 K": {"pure": 17.5, "with_defects": 9.46}, "at 600 K": {"pure": 10.3, "with_defects": 6.61}, "with boundaries that limit free paths to 20 nm, at 300 K": {"pure": 3.37, "with_defects": 2.48}, "with boundaries that limit free paths to 100 nm, at 300 K": {"pure": 7.73, "with_defects": 4.33}, "with boundaries that limit free paths to 1000 nm, at 300 K": {"pure": 16.4, "with_defects": 7.14}}, "below_which_half_of_the_heat_is_carried_by_relaxation_times_at_300_K": {"frequency_THz": {"pure": 1.1}, "free_path_nm": {"pure": 420}}, "mean_scattering_rates_of_phonons_at_300_K_per_ns": {"0.5 THz": {"by_the_defects": 0.33, "by_their_mass_alone": 0.0072, "by_their_bonds_alone": 0.32, "in_the_pure_crystal": 2.8}, "1 THz": {"by_the_defects": 14, "by_their_mass_alone": 0.16, "by_their_bonds_alone": 14, "in_the_pure_crystal": 5.0}, "1.5 THz": {"by_the_defects": 52, "by_their_mass_alone": 2.1, "by_their_bonds_alone": 50, "in_the_pure_crystal": 29}, "2 THz": {"by_the_defects": 43, "by_their_mass_alone": 3.0, "by_their_bonds_alone": 71, "in_the_pure_crystal": 100}}}, "lowest_resonance": "none up to 2.8 THz, below which over 90% of the pure crystal's heat is carried", "the_guest's_neighbours": [{"to": "4 In", "distance_Å": 2.94, "stretching_constant_eV_per_Å2": -0.2}], "As's_neighbours_in_the_pure_crystal": [{"to": "4 In", "distance_Å": 2.65, "stretching_constant_eV_per_Å2": 5.2}], "principal_stiffnesses_against_moving_that_atom_alone_eV_per_Å2": {"Cl": [1.4, 1.4, 1.4], "As in the pure crystal": [9.4, 9.4, 9.4]}}, "HSE06": {"mean_conductivity_at_300_K_without_free_carriers_W_per_m_K": {"pure": 28.4, "1e17 per cm³": 28.2, "1e18 per cm³": 26.9, "1e19 per cm³": 20.9, "1e20 per cm³": 11.5, "1e21 per cm³": 5.06}, "defects_per_cm3_that_lower_it_by": {"a tenth": 2.1e+18, "half": 5.1e+19}, "with_1e20_defects_per_cm3": {"fall_at_300_K_percent": 59, "added_thermal_resistivity_at_300_K_m_K_per_kW": 51, "conductivity_at_300_K_with_part_of_the_scattering_W_per_m_K": {"the change of mass alone": 26.9, "the change of the bonds alone": 11.5}, "other_conductivities_W_per_m_K": {"at 200 K": {"pure": 47.7, "with_defects": 15.8}, "at 400 K": {"pure": 19.9, "with_defects": 9.21}, "at 600 K": {"pure": 11.9, "with_defects": 6.55}, "with boundaries that limit free paths to 20 nm, at 300 K": {"pure": 3.5, "with_defects": 2.52}, "with boundaries that limit free paths to 100 nm, at 300 K": {"pure": 8.21, "with_defects": 4.28}, "with boundaries that limit free paths to 1000 nm, at 300 K": {"pure": 18.0, "with_defects": 6.68}}, "below_which_half_of_the_heat_is_carried_by_relaxation_times_at_300_K": {"frequency_THz": {"pure": 1.1}, "free_path_nm": {"pure": 470}}, "mean_scattering_rates_of_phonons_at_300_K_per_ns": {"0.5 THz": {"by_the_defects": 0.52, "by_their_mass_alone": 0.0064, "by_their_bonds_alone": 0.52, "in_the_pure_crystal": 2.5}, "1 THz": {"by_the_defects": 36, "by_their_mass_alone": 0.13, "by_their_bonds_alone": 43, "in_the_pure_crystal": 4.1}, "1.5 THz": {"by_the_defects": 43, "by_their_mass_alone": 1.5, "by_their_bonds_alone": 31, "in_the_pure_crystal": 23}, "2 THz": {"by_the_defects": 54, "by_their_mass_alone": 3.7, "by_their_bonds_alone": 68, "in_the_pure_crystal": 88}}}, "lowest_resonance": {"frequency_THz": 1.2}, "the_guest's_neighbours": [{"to": "4 In", "distance_Å": 2.93, "stretching_constant_eV_per_Å2": -0.4}], "As's_neighbours_in_the_pure_crystal": [{"to": "4 In", "distance_Å": 2.65, "stretching_constant_eV_per_Å2": 5.3}], "principal_stiffnesses_against_moving_that_atom_alone_eV_per_Å2": {"Cl": [1.3, 1.3, 1.3], "As in the pure crystal": [9.8, 9.8, 9.8]}}, "PBEsol": {"mean_conductivity_at_300_K_without_free_carriers_W_per_m_K": {"pure": 21.6, "1e17 per cm³": 21.5, "1e18 per cm³": 21.1, "1e19 per cm³": 18.4, "1e20 per cm³": 11.3, "1e21 per cm³": 5.06}, "defects_per_cm3_that_lower_it_by": {"a tenth": 5.9e+18, "half": 1.2e+20}, "with_1e20_defects_per_cm3": {"fall_at_300_K_percent": 48, "added_thermal_resistivity_at_300_K_m_K_per_kW": 42, "conductivity_at_300_K_with_part_of_the_scattering_W_per_m_K": {"the change of mass alone": 20.4, "the change of the bonds alone": 11.0}, "other_conductivities_W_per_m_K": {"at 200 K": {"pure": 37.1, "with_defects": 15.8}, "at 400 K": {"pure": 14.6, "with_defects": 8.7}, "at 600 K": {"pure": 8.51, "with_defects": 5.93}, "with boundaries that limit free paths to 20 nm, at 300 K": {"pure": 3.21, "with_defects": 2.43}, "with boundaries that limit free paths to 100 nm, at 300 K": {"pure": 7.06, "with_defects": 4.25}, "with boundaries that limit free paths to 1000 nm, at 300 K": {"pure": 14.2, "with_defects": 6.93}}, "below_which_half_of_the_heat_is_carried_by_relaxation_times_at_300_K": {"frequency_THz": {"pure": 1.0}, "free_path_nm": {"pure": 360}}, "mean_scattering_rates_of_phonons_at_300_K_per_ns": {"0.5 THz": {"by_the_defects": 0.35, "by_their_mass_alone": 0.0087, "by_their_bonds_alone": 0.35, "in_the_pure_crystal": 3.2}, "1 THz": {"by_the_defects": 16, "by_their_mass_alone": 0.22, "by_their_bonds_alone": 16, "in_the_pure_crystal": 7.5}, "1.5 THz": {"by_the_defects": 54, "by_their_mass_alone": 3.5, "by_their_bonds_alone": 55, "in_the_pure_crystal": 40}, "2 THz": {"by_the_defects": 33, "by_their_mass_alone": 3.3, "by_their_bonds_alone": 64, "in_the_pure_crystal": 110}}}, "lowest_resonance": "none up to 2.6 THz, below which over 90% of the pure crystal's heat is carried", "the_guest's_neighbours": [{"to": "4 In", "distance_Å": 2.91, "stretching_constant_eV_per_Å2": -0.1}], "As's_neighbours_in_the_pure_crystal": [{"to": "4 In", "distance_Å": 2.65, "stretching_constant_eV_per_Å2": 5.2}], "principal_stiffnesses_against_moving_that_atom_alone_eV_per_Å2": {"Cl": [1.4, 1.4, 1.4], "As in the pure crystal": [9.1, 9.1, 9.1]}}}, "agreement": "At 300 K, 1e20 of these defects per cm³ lower the mean conductivity by 53% in r²SCAN, 59% in HSE06 and 48% in PBEsol. So the methods roughly agree on the added resistivity, whose largest value is 1.21 times the smallest. Beside that of the As that it replaces, the guest's mean stiffness is 85% lower in r²SCAN, 87% lower in HSE06 and 85% lower in PBEsol. In every method the change of the bonds alone scatters more than that of mass. The lowest resonance is at 1.2 THz in HSE06, but r²SCAN and PBEsol have none in the range that was searched.", "structure": {"host": {"cell_in_Å": {"r²SCAN": {"a": 6.131}, "HSE06": {"a": 6.109}, "PBEsol": {"a": 6.123}}, "sites_in_r²SCAN": [["In", "4a", 0.0, 0.0, 0.0], ["As", "4c", 0.25, 0.25, 0.25]], "starting_structure": "a measured one from the Crystallography Open Database"}, "the_guest's_place_in_r²SCAN_as_fractions_of_the_cell": [0.25, 0.25, 0.25], "nearby_atoms_in_r²SCAN_in_Å_from_the_guest_with_x_along_a_and_y_in_the_plane_of_a_and_b": [["Cl", 0.0, 0.0, 0.0], ["In", -1.69, -1.69, -1.7], ["In", 1.7, 1.7, -1.7], ["In", 1.7, -1.69, 1.69], ["In", -1.69, 1.7, 1.69], ["As", 3.08, 3.08, 0.04], ["As", -3.08, -3.08, 0.04], ["As", -3.08, 0.04, -3.08], ["As", -0.04, 3.08, -3.08], ["As", 3.08, 0.04, 3.08], ["As", -0.04, -3.08, 3.08], ["As", 3.08, -3.08, -0.04], ["As", 0.04, -3.08, -3.08], ["As", 3.08, -0.04, -3.08], ["As", -3.08, 3.08, -0.04], ["As", -3.08, -0.04, 3.08], ["As", 0.04, 3.08, 3.08]]}, "notes": {"on all the methods": ["These values are for this defect alone, spread at random, with no clusters or precipitates. The higher concentrations may be far more than the crystal can dissolve.", "A charged defect comes with free carriers or with other defects that balance its charge, and their own scattering is left out, as is any heat that carriers conduct. For a shallow dopant, the free carriers can scatter more than the dopant does.", "The charge's pull on the ions is included only within the supercell. In 16 tests in r²SCAN, carrying it on to 11 Å by Coulomb's law typically raised the added resistivity by about 10% (from −4 to +21%), so it's probably a little low here, unless other charges screen that pull. The rates at the lowest frequencies typically rose by half, and at most nearly threefold, while some others fell. In 56 more tests it moved the lowest resonance by over 10% in about a tenth, and at most by a factor of two.", "Spin–orbit coupling is left out.", "In r²SCAN, the added resistivity at 1e20 per cm³ changes by 2.1% without the finest mesh of wavevectors, by relaxation times, and by 4.1% if the second neighbours' own force constants come from the strain alone.", "The pure crystal's band gap closes, or nearly so, at Γ in r²SCAN and PBEsol. The supercells' k-points avoid Γ, and have a gap.", "The pure crystal's own force constants and scattering rates were calculated once beforehand, in 125 core-hours, which the runs below leave out.", "VASP prints its BRMIX warning once in a charged cell's first, rough run, since that starts from neutral atoms' density. That one is harmless."], "on r²SCAN": ["Left free, it lost some of the symmetry of r²SCAN's structure in the small supercell, but gained under 1 meV by that. The single k-point lacks that symmetry too and is the likely cause, so it was relaxed again with the symmetry held, and that is the structure used."], "on PBEsol": ["Left free, it lost some of the symmetry of r²SCAN's structure in the small supercell, but gained under 1 meV by that. The single k-point lacks that symmetry too and is the likely cause, so it was relaxed again with the symmetry held, and that is the structure used."]}, "run_times": ["r²SCAN relaxation in VASP, 4 runs (64 to 216 atoms): 282 to 1,562 s each on 32 vCPUs (AMD EPYC, Intel Xeon).", "r²SCAN relaxation in VASP (64 atoms): 77 s on 16 vCPUs (AMD EPYC).", "r²SCAN force constants in VASP (64 atoms): 729 s on 16 vCPUs (AMD EPYC).", "the change in the force constants, and the supercell's stability, 4 runs: 1 to 2 s each on 4 vCPUs (AMD EPYC, Intel Xeon).", "r²SCAN force constants in VASP, 2 runs (216 atoms): 1,926 to 1,967 s each on 32 vCPUs (AMD EPYC, Intel Xeon).", "the T-matrix, and the Boltzmann equation in phono3py, 3 runs: 414 to 452 s each on 16 vCPUs (AMD EPYC).", "the scattering's phase shifts, for any resonances, 3 runs: 78 to 93 s each on 16 vCPUs (AMD EPYC, Intel Xeon).", "HSE06 relaxation in VASP (64 atoms): 614 s on 16 vCPUs (AMD EPYC).", "HSE06 force constants in VASP (64 atoms): 1,282 s on 16 vCPUs (AMD EPYC).", "PBEsol relaxation in VASP, 3 runs (64 atoms): 109 to 374 s each on 16 vCPUs (AMD EPYC, Intel Xeon).", "PBEsol force constants in VASP (64 atoms): 231 s on 16 vCPUs (AMD EPYC)."]}